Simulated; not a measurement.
{"formula": "LiEuPSe4", "space_group": "Ama2", "property": "relaxed structure and ground state", "method": {"name": "vdW-DF-cx", "program": "VASP 6.6.1", "in_general": "The crystal is relaxed with density functional theory in VASP, a plane-wave PAW code, using vdW-DF-cx, a nonlocal van der Waals functional, with spin. DFT starts from a learned potential's guess (PET-MAD or PET-OMat) where that lies near the starting structure, and from the starting structure too where the guess goes far. A few collinear magnetic orders are tried wherever a moment survives, and the relaxation keeps the starting symmetry unless such an order lowers it. All this is at 0 K, for perfectly ordered crystals, without zero-point energy, spin–orbit coupling or a Hubbard U. VASP gives the energies, forces and stresses, and our own optimiser moves the atoms and the cell, with the stress corrected for the finite cutoff.", "caveats": ["The ground state's runs didn't search the filling of the open d or f shell, so a state of lower energy, perhaps with a gap, may have been missed."]}, "caution": "Some of these results are doubtful; see the notes after them.", "values": {"volume_Å3_per_atom": 24.45, "density_g_per_cm3": 4.91, "formation_energy_eV_per_atom": -0.9, "band_gap_eV": 0.06, "least_direct_gap_eV": 0.07, "magnetic_order": "antiferromagnetic", "net_spin_moment_μB_per_formula_unit": 0.0, "largest_atomic_spin_moment_μB": 6.73}, "structure": {"cell": {"a": 9.709, "b": 9.765, "c": 7.22}, "sites": [["Li", "4a", 0, 0, 0], ["Eu", "4a", 0, 0, 0.4732], ["P", "4b", 0.25, 0.2111, 0.9813], ["Se", "4b", 0.25, 0.0205, 0.1632], ["Se", "4b", 0.25, 0.3948, 0.167], ["Se", "8c", 0.0555, 0.2115, 0.8101]], "relaxed_in": "vdW-DF-cx", "starting_structure": "a calculated one from the Materials Project", "before_relaxation": {"space_group": "Ama2", "cell": {"a": 9.713, "b": 10.012, "c": 7.593}, "sites": [["Li", "4a", 0, 0, 0], ["Eu", "4a", 0, 0, 0.4746], ["P", "4b", 0.25, 0.2159, 0.9989], ["Se", "4b", 0.25, 0.0291, 0.1695], ["Se", "4b", 0.25, 0.3995, 0.1691], ["Se", "8c", 0.0569, 0.213, 0.8348]]}}, "notes_on_the_results": {"notes": ["Relaxed LiEuPSe₄: space group Ama2, 14 atoms in the primitive cell, 24.45 Å³ per atom, 4.91 g/cm³", "Neighbours: Li has 4 Se (2 at 2.54 and 2 at 2.71 Å) and 1 Eu at 3.42 Å [LiSe₄, with angles of 89, 115, 119 and 128°]. Eu has 8 Se at 2.98 to 3.31 Å and 1 Li at 3.42 Å. P has 4 Se (1 at 2.24, 2 at 2.26 and 1 at 2.28 Å). Se1 has 1 P at 2.28 Å, 2 Li at 2.71 Å and 2 Eu at 3.31 Å. Se2 has 1 P at 2.24 Å and 2 Eu at 2.98 Å. Se3 has 1 P at 2.26 Å, 1 Li at 2.54 Å and 2 Eu at 3.10 and 3.24 Å.", "Formation energy: −0.900 eV per atom, from bcc Li (space group Im-3m), bcc Eu (space group Im-3m, antiferromagnetic in vdW-DF-cx), black P (space group Cmce; measured enthalpies usually start from red P or else from white P, which lies higher) and trigonal Se (space group P3_121).", "Magnetism: undecided, since the lowest states are too close to rank with confidence. One has a net moment of 6.9 μB per formula unit, and the results here are for another, which is antiferromagnetic, with no net moment. Spins are opposed in all of the Eu–Eu pairs at 4.85 Å and in none at 6.07 Å. The spins form alternating (100) layers, 4.9 Å apart. The pairs that Se bridges at over 140° are Eu–Se–Eu at 6.07 Å (147°), all parallel. The moments within atomic spheres, whose radii are about 0.4 of each atom's shortest bond and so grow with it, are Eu ±6.73 μB.", "This is the lowest state found from nine collinear starts. On the structure relaxed from parallel spins, rougher runs with fewer k-points give the states these energies in meV per Eu, by the share of Eu–Eu pairs that are opposed: this order (all at 4.85 Å and none at 6.07 Å), −5.8; none at 4.85 Å and all at 6.07 Å, −5.8; half at 4.85 Å and all at 6.07 Å, −4.0; half at 4.85 Å and half at 6.07 Å, −3.8; parallel, 0. With the full k-points, and relaxed only where that promised a gain, this state lies 3.7 meV per Eu below parallel spins. Relaxing this order promised next to no gain, so its structure is the one to which the parallel start relaxed. The list leaves out further states, from −2.9 up.", "Band gap (vdW-DF-cx): 0.06 eV, indirect, from Γ to the zone-boundary point k = (0, 1, 0). The least direct gap is 0.07 eV, at the zone-boundary point k = (0, 1, 0). But vdW-DF-cx puts europium's filled 4f states too high, so the real gap may be much wider. Here k is in the reciprocal axes of the conventional cell."], "on_the_method": {"caveats": ["The least direct gap is 0.07 eV, at the zone-boundary point k = (0, 1, 0). But vdW-DF-cx puts europium's filled 4f states too high, so the real gap may be much wider."]}}, "run_times": {"this_calculation": ["VASP, vdW-DF-cx single point, 9 runs (14 atoms, spin-polarised): from 75 s (16 k-points, light settings) to 6.4 min (144 k-points) on 16 vCPUs, summing to 35 min.", "VASP, vdW-DF-cx single point, 7 runs (28 atoms, spin-polarised, light settings): from 6.0 min (48 k-points) to 25 min (64 k-points) on 32 vCPUs, summing to 75 min.", "The learned potential PET-OMat, finite-difference Hessian to precondition DFT's relaxation (14 atoms): 12 s on 4 vCPUs (Intel Xeon).", "VASP, vdW-DF-cx relaxation (14 atoms, 63 k-points, spin-polarised, 5 steps): 15 min on 16 vCPUs (Intel Xeon).", "VASP, vdW-DF-cx single point with band energies (14 atoms, 144 k-points, bands at 197 k-points, spin-polarised): 18 min on 16 vCPUs (AMD EPYC).", "Together these used 58 vCPU-hours."]}}